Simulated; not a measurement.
{"formula": "YMgIn", "space_group": "P-62m", "property": "barrier to an atom's migration", "of": {"atom": "In", "mechanism": "interstitial", "path": "the easiest"}, "method": {"name": "r²SCAN in a supercell, on paths from nudged elastic bands in the learned potential PET-MAD", "program": "The DFT code, with UPET 0.3.1 and ASE 3.30 for the paths", "known_error": ""}, "notes": ["The barrier is the least energy, above the lowest form of one isolated interstitial, at which the hops that were found join into an endless path. The energy to make the interstitial, its binding to other defects, and zero-point motion are left out.", "The supercell has 54 atoms and repeats every 12.0 Å, with the crystal's lattice held. The interstitial is neutral, since the crystal is a metal.", "The potential's own figures, the hops' lengths and the size corrections come from structures that the learned potential PET-MAD relaxed and DFT didn't. The potential was trained on r²SCAN.", "Each energy has its own size correction, for the strain between the defect and its periodic copies, which the potential finds in a cell of 324 atoms.", "An element's sites are numbered in the order in which the structure lists them.", "The search follows a limited number of forms and hops, and can miss a lower path.", "Fixed settings of the search for hops, unless a run says otherwise: BFGS relaxes the defect's forms to 0.015 eV/Å or for 150 steps, whichever comes first. Each hop is first relaxed halfway along, in up to 5 of the roomiest ways past the atoms in between. Only hops that may bear on a barrier, and a few more, get a band, by one of those ways. Another way gets one only if its middle lies below that band's top, so a lower way can be missed. A band starts with 5 to 9 images between its ends, and has springs of 1 eV/Å² and the improved tangent. FIRE moves it to 0.3 eV/Å or for 25 steps, and then, with its top image climbing and looser limits for the others, to 0.04 eV/Å or for 80 steps. A band that passes a resting place is split there. A top image that hasn't settled is then moved on its own, by BFGS. A hop is given up if its ends relax to other places, if over 0.12 eV/Å is left on its top image, or if an atom jumps over 2.2 Å between images. In a larger cell BFGS relaxes each form and saddle to 0.01 eV/Å or for 110 steps, with a saddle kept from moving along its unstable mode, or along its band if none is found. It counts as lost there if its fastest atom's distance to one of its 4 nearest neighbours changes by over 0.3 Å. Any band still running 120 minutes into the search is stopped, and so is any relaxation at 180 minutes.", "Fixed settings of the denser bands in PET-MAD: up to 12 hops that still have no saddle, and may decide the easiest path or the barrier that was asked for, get such bands from two starts, and keep the lower. Those have 7 to 35 images between their ends, whatever number the run has set, and springs of 5 eV/Å². FIRE moves them whole for up to 250 steps, and only then do their top images climb, by BFGS. They are given up 220 minutes into the search, and in this potential the search's other two limits on time are 180 minutes longer than usual.", "Fixed settings of DFT's correction of a hop: it takes up to 10 quasi-Newton steps, which start from the potential's force constants and move no atom over 0.2 Å. They end once the next is predicted to change the energy by under 0.02 eV, or 0.06 after the last that is allowed, and that change is added. A saddle whose first forces reach 0.15 eV/Å (rms) is also tested by a step off it, if any step is left."], "caution": "Some of these results are doubtful; see the notes after them.", "structure": {"cell": {"a": 7.523, "c": 4.666}, "sites": [["Y", "3f", 0.4341, 0, 0], ["Mg", "3g", 0.7587, 0, 0.5], ["In", "1a", 0, 0, 0], ["In", "2d", "1/3", "2/3", 0.5]], "relaxed_in": "r²SCAN", "starting_structure": "a calculated one from the Materials Project"}, "values": {"barrier_eV": 0.65, "path_crosses_the_crystal": "along c", "hops_calculated_in_DFT": [{"between": "form A and form C", "length_Å": 1.77, "saddle_above_the_lowest_form_eV": 0.65}, {"between": "form B and form D", "atoms_move_by_Å": [2.78, 1.36], "saddle_above_the_lowest_form_eV": 0.68}, {"between": "form C and form C", "atoms_move_in_step": false, "atoms_move_by_Å": [3.06, 3.06], "saddle_above_the_lowest_form_eV": 0.69}, {"between": "form B and form D", "atoms_move_by_Å": [3.26, 1.37], "saddle_above_the_lowest_form_eV": 0.69}, {"between": "form C and form D", "atoms_move_by_Å": [3.19, 3.06], "saddle_above_the_lowest_form_eV": 0.7}, {"between": "form C and form C", "atoms_move_by_Å": [3.1, 3.06], "saddle_above_the_lowest_form_eV": 0.7}], "energy_above_the_lowest_form_eV": {"form A": 0.0, "form B": 0.09}, "neighbours_of_the_moving_atom": {"at_the_limiting_saddle": "1 Mg at 2.63 Å, 3 In at 2.82 to 3.30 Å and 2 Y at 2.87 to 2.99 Å", "nearest_other_atom_there": "Mg at 3.15 Å"}, "size_correction_in_the_barrier_eV": 0.01, "by_the_learned_potential_alone": {"barrier_eV": 0.66, "energies_along_the_limiting_hop_without_size_correction_eV": [0.0, 0.0, 0.01, 0.07, 0.16, 0.49, 0.65, 0.49, 0.32], "limiting_hop_bows_by_Å": 0.5}}, "ground_state": {"method": "r²SCAN", "program": "dft", "energy_above_hull_meV_per_atom": 0, "magnetic_order": "none"}, "notes_on_the_results": {"notes": ["As the potential relaxes it, without DFT, the interstitial can rest in several forms. Form A is at (0.27, 0.27, 0.17), with 2 Mg at 2.64 to 2.99 Å, 3 In at 2.71 to 3.15 Å and 3 Y at 2.87 to 3.06 Å (1 atom of Mg has moved 1.1 Å). Form B, which is 0.09 eV higher, is a pair of In atoms 2.67 Å apart, in place of one on a site of In1. Form C, which is 0.34 eV higher, is at (0.17, 0.31, 0.50), with 2 Mg at 2.65 to 2.85 Å and 3 In at 2.70 to 3.06 Å (1 atom of Mg has moved 1.7 Å). Form D, which is 0.46 eV higher, is at (0.00, 0.29, 0.50), with 2 Mg at 2.65 Å, 4 In at 2.81 to 3.11 Å and 2 Y at 2.92 Å.", "The path also needs 1 other kind of hop, with a lower saddle, which this calculation left to the potential.", "On the potential's interstitial and saddle, r²SCAN found forces of 0.07 eV/Å (rms). Relaxing them in r²SCAN moved atoms by up to 0.19 Å. That took 1 step for the interstitial and 1 step for the saddle.", "Of 40 candidate hops, the potential has a finished band for 26. The search dropped 14 of the 40 beforehand, for lying over about 5 eV halfway or for sliding to another resting place. With no correction for the cell's size, it has the limiting hop's top at 0.65 eV. The lowest hops that this calculation left to the potential are one from form A to form B, in which 2 atoms move together, by 1.36 and 1.17 Å, with its top at 0.10 eV; one from form A to form A, of 1.63 Å along c, at 0.11 eV; one from form C to form D, of 1.19 Å, at 0.48 eV.", "Joining hops into one network in all three directions takes 1.12 eV, by a calculation that rests partly on structures which only the potential relaxed. As the potential relaxes it, the path of the 1.12 eV hop bows 2.4 Å, so there may be other ways between its ends, which weren't followed.", "In the supercell the potential has 0.72 eV for the saddle that limits its own easiest path, and on the same structures, with no atom moved, a second potential, PET-OMat, has 0.59 eV."]}, "run_times": {"this_property": ["The learned potential PET-MAD, relaxations and nudged elastic bands for an interstitial's hops, then single points of the smaller cell in PET-OMat (55 atoms, at least 26 paths, minima and saddles relaxed again with 325 atoms): 2.4 h on 16 vCPUs (AMD EPYC).", "The learned potential PET-MAD, finite-difference Hessian to precondition DFT's steps, 8 runs (55 atoms): 30 to 40 s each on 4 vCPUs, summing to 4.5 min.", "r²SCAN single point, 18 runs (55 atoms, 50 k-points): 66 s to 5.0 min each on 16 vCPUs, summing to 40 min.", "Together these used 49 vCPU-hours."]}}